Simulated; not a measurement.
{"formula": "BAs", "crystal": "BAs", "space_group": "F-43m", "property": "how much a point defect lowers the lattice thermal conductivity", "of": {"defect": "Na between the atoms", "charge": 1, "unpaired_electrons": 0, "masses_amu": {"Na": 23.0}, "1e20_per_cm3_as_percent_of_the_atoms": 0.14}, "series": ["Defects between the atoms in BAs, at a charge of +1, as scatterers of heat", "Na between the atoms in BAs, at each charge, as a scatterer of heat", "Na between the atoms in different crystals, at a charge of +1, as a scatterer of heat"], "method": {"programs": "VASP 6.6.1 for the forces, phono3py 4.13 for three-phonon scattering and the Boltzmann equation, FourPhonon 1.3 for four-phonon scattering, and our own scripts for the sum over the three lowest branches, isotope scattering (by Tamura's formula), relaxations, force constants and T-matrix", "steps": ["The defect's spin and starting structure were taken from a separate search of ours in VASP, among several structures. By that search's energies in r²SCAN, set against HSE06's band edges, this is its stable charge for Fermi levels from 0 to 1.78 eV above the valence-band top, in a gap of 1.83 eV.", "It was relaxed in r²SCAN in supercells of 64 and 216 sites, and from r²SCAN's structure in HSE06 and in PBEsol in 64, each at that method's own lattice constants, in a uniform background charge. Since one k-point can distort a defect in the small supercell, r²SCAN relaxed it there with 4 symmetric ones, and the force that one alone then leaves was taken out of the other two methods' relaxations. Its distances and stretching constants are given for the large supercell in r²SCAN, and for the small one in the other two.", "In each of those, force constants were calculated for the guest and its first neighbours, and for any far-moved or spin-bearing atoms and their neighbours, by moves of ±0.02 Å, with symmetry used for equivalent atoms. HSE06 and PBEsol take the change from the small supercell to the large one from r²SCAN. Further out, to about 9 Å, the change in the force constants comes from the defect's strain and the pure crystal's third-order constants.", "Each phonon's rate of scattering is the T-matrix's, which holds to all orders for one defect in an endless crystal (after Mingo and others, 2010). It's averaged over the defect's orientations, multiplied by the concentration, and added to the phonon's other rates. A rate that is given for a frequency is a weighted mean over the phonons within about 12% of it, each scaled to it as the fourth power (or within about 20% and as the square, for the pure crystal's). So near a sharp resonance it can be far from the rate at that very frequency. Mass and bonds interfere, so their separate parts don't add up to the whole. A resonance here is a frequency at which one scattering channel's phase shift rises through an odd multiple of π/2, where that channel scatters as strongly as it can. It may be sharp or very broad, and is counted only if the shift goes on by at least 0.1π before it falls back. The shifts are found with the crystal's spectrum smoothed over about 0.2% of its highest frequency, so a resonance that needs a sharper feature of that spectrum, such as a flat band's edge, isn't counted. In 200 tests on coarser grids of frequencies and wavevectors, 96% gave the same result within 3%. In the others the lowest resonance moved by up to 60%, or was found on only one grid.", "The pure crystal was relaxed in each method, at 0 K and with no thermal expansion. HSE06's was relaxed in r²SCAN with the hybrid's change in the forces and stress added, as found in a supercell of 64 atoms.", "Its harmonic force constants come from moving each atom by ±0.02 Å, in r²SCAN in a supercell of 216 atoms. HSE06's and PBEsol's are those, plus the method's own difference from r²SCAN in 64 atoms. Each supercell has one k-point, away from Γ, and a cutoff of 420 eV. The dipoles' long-range part has VASP's Born charges in PBEsol, and the electronic permittivity in r²SCAN from our DFT code.", "Its third- and fourth-order constants were fitted to the forces in small, randomly shaken supercells, in r²SCAN and in PBEsol. HSE06 has no fit of its own. It takes r²SCAN's, with the third order multiplied by 1.04, the ratio of the two methods' cubic forces in one shaken supercell.", "The conductivity is the lattice's alone, with three-phonon, four-phonon and natural isotope scattering, and is a mean over directions unless one is named. Relaxation times were summed over a mesh of 29,791 wavevectors, except in the three lowest branches, which our own script summed over 6,000 distinct ones that crowd towards Γ. There the three- and four-phonon rates are interpolated, with the three-phonon ones near Γ calculated on meshes two and four times as fine. For longer waves than were calculated, both are taken to fall as the square of the frequency. What the full solution of the Boltzmann equation adds to the relaxation times' result was taken from a mesh of 9,261 wavevectors, and the tunnelling between branches was added."], "known_error": "This method missed our pass mark against measurements at 300 K. For 11 impurities that give few free carriers, r²SCAN's added thermal resistivity is typically off by a factor of 1.6, either way, where the mark was 1.5. The worst three are off by 2.5 to 3, and the conductivity itself typically by 22%. Of 21 pairs of their samples that differ clearly, 15 are in the right order. A twelfth impurity gave no result. No interstitial is in that check. It's much worse for dopants that give free carriers. For five in Si, 3C-SiC and GaN, the measured added resistivity is typically four times r²SCAN's, and can be far more, probably because the carriers' own scattering is left out. So these values aren't those of a crystal with that many free carriers. The change in the force constants is cut off beyond the nearest atoms, in every method alike. Against r²SCAN's own forces for a frozen sound wave, on ten dopants, that put the bonds' part of the scattering off by about 10% in the middle of the acoustic band, and by a typical factor of 1.5 (2.7 at worst) at the lowest frequencies tested, either way. Against published calculations of 12 defects, r²SCAN's added resistivity is within 40% for nine. For three shallow dopants it's about two to four times smaller than theirs, which we haven't explained."}, "results": {"r²SCAN": {"mean_conductivity_at_300_K_without_free_carriers_W_per_m_K": {"pure": 1450, "1e17 per cm³": 1410, "1e18 per cm³": 1180, "1e19 per cm³": 536, "1e20 per cm³": 166, "1e21 per cm³": 65.5}, "defects_per_cm3_that_lower_it_by": {"a tenth": 4.7e+17, "half": 5.2e+18}, "with_1e20_defects_per_cm3": {"fall_at_300_K_percent": 89, "added_thermal_resistivity_at_300_K_m_K_per_kW": 5.3, "conductivity_at_300_K_with_part_of_the_scattering_W_per_m_K": {"the change of the bonds alone, as if the guest had no mass": 178}, "other_conductivities_W_per_m_K": {"at 200 K": {"pure": 2620, "with_defects": 237}, "at 400 K": {"pure": 882, "with_defects": 135}, "at 600 K": {"pure": 435, "with_defects": 105}, "with boundaries that limit free paths to 20 nm, at 300 K": {"pure": 24.7, "with_defects": 17.6}, "with boundaries that limit free paths to 100 nm, at 300 K": {"pure": 111, "with_defects": 45.5}, "with boundaries that limit free paths to 1000 nm, at 300 K": {"pure": 617, "with_defects": 98.1}}, "below_which_half_of_the_heat_is_carried_by_relaxation_times_at_300_K": {"frequency_THz": {"pure": 5.7}, "free_path_nm": {"pure": 870}}, "mean_scattering_rates_of_phonons_at_300_K_per_ns": {"1.5 THz": {"by_the_defects": 0.15, "by_their_bonds_alone": 0.12, "in_the_pure_crystal": 3.8}, "2 THz": {"by_the_defects": 0.49, "by_their_bonds_alone": 0.41, "in_the_pure_crystal": 7.9}, "3 THz": {"by_the_defects": 3.2, "by_their_bonds_alone": 2.4, "in_the_pure_crystal": 8.1}, "4 THz": {"by_the_defects": 16, "by_their_bonds_alone": 12, "in_the_pure_crystal": 4.7}, "6 THz": {"by_the_defects": 87, "by_their_bonds_alone": 81, "in_the_pure_crystal": 3.8}, "8 THz": {"by_the_defects": 89, "by_their_bonds_alone": 81, "in_the_pure_crystal": 9.2}}}, "lowest_resonance": {"frequency_THz": 7.9}, "the_guest's_neighbours": [{"to": "4 B", "distance_Å": 2.19, "stretching_constant_eV_per_Å2": 6.2}, {"to": "6 As", "distance_Å": 2.5, "stretching_constant_eV_per_Å2": 5.3}], "principal_stiffnesses_against_moving_that_atom_alone_eV_per_Å2": {"Na": [16.1, 16.1, 16.1]}}, "HSE06": {"mean_conductivity_at_300_K_without_free_carriers_W_per_m_K": {"pure": 1620, "1e17 per cm³": 1580, "1e18 per cm³": 1290, "1e19 per cm³": 574, "1e20 per cm³": 178, "1e21 per cm³": 70.5}, "defects_per_cm3_that_lower_it_by": {"a tenth": 4.2e+17, "half": 4.8e+18}, "with_1e20_defects_per_cm3": {"fall_at_300_K_percent": 89, "added_thermal_resistivity_at_300_K_m_K_per_kW": 5.0, "conductivity_at_300_K_with_part_of_the_scattering_W_per_m_K": {"the change of the bonds alone, as if the guest had no mass": 191}, "other_conductivities_W_per_m_K": {"at 200 K": {"pure": 2810, "with_defects": 257}, "at 400 K": {"pure": 1010, "with_defects": 145}, "at 600 K": {"pure": 505, "with_defects": 113}, "with boundaries that limit free paths to 20 nm, at 300 K": {"pure": 25.3, "with_defects": 18.1}, "with boundaries that limit free paths to 100 nm, at 300 K": {"pure": 114, "with_defects": 47.1}, "with boundaries that limit free paths to 1000 nm, at 300 K": {"pure": 657, "with_defects": 104}}, "below_which_half_of_the_heat_is_carried_by_relaxation_times_at_300_K": {"frequency_THz": {"pure": 5.8}, "free_path_nm": {"pure": 960}}, "mean_scattering_rates_of_phonons_at_300_K_per_ns": {"1.5 THz": {"by_the_defects": 0.13, "by_their_bonds_alone": 0.11, "in_the_pure_crystal": 3.2}, "2 THz": {"by_the_defects": 0.44, "by_their_bonds_alone": 0.36, "in_the_pure_crystal": 6.8}, "3 THz": {"by_the_defects": 2.9, "by_their_bonds_alone": 2.2, "in_the_pure_crystal": 7.6}, "4 THz": {"by_the_defects": 15, "by_their_bonds_alone": 11, "in_the_pure_crystal": 4.7}, "6 THz": {"by_the_defects": 83, "by_their_bonds_alone": 78, "in_the_pure_crystal": 3.5}, "8 THz": {"by_the_defects": 92, "by_their_bonds_alone": 84, "in_the_pure_crystal": 8.4}}}, "lowest_resonance": {"frequency_THz": 8.1}, "the_guest's_neighbours": [{"to": "4 B", "distance_Å": 2.18, "stretching_constant_eV_per_Å2": 6.3}, {"to": "6 As", "distance_Å": 2.49, "stretching_constant_eV_per_Å2": 5.5}], "principal_stiffnesses_against_moving_that_atom_alone_eV_per_Å2": {"Na": [16.3, 16.3, 16.3]}}, "PBEsol": {"mean_conductivity_at_300_K_without_free_carriers_W_per_m_K": {"pure": 1250, "1e17 per cm³": 1220, "1e18 per cm³": 1040, "1e19 per cm³": 502, "1e20 per cm³": 163, "1e21 per cm³": 65.8}, "defects_per_cm3_that_lower_it_by": {"a tenth": 5.4e+17, "half": 6.1e+18}, "with_1e20_defects_per_cm3": {"fall_at_300_K_percent": 87, "added_thermal_resistivity_at_300_K_m_K_per_kW": 5.3, "conductivity_at_300_K_with_part_of_the_scattering_W_per_m_K": {"the change of the bonds alone, as if the guest had no mass": 175}, "other_conductivities_W_per_m_K": {"at 200 K": {"pure": 2250, "with_defects": 238}, "at 400 K": {"pure": 770, "with_defects": 132}, "at 600 K": {"pure": 382, "with_defects": 101}, "with boundaries that limit free paths to 20 nm, at 300 K": {"pure": 24.3, "with_defects": 17.3}, "with boundaries that limit free paths to 100 nm, at 300 K": {"pure": 108, "with_defects": 44.1}, "with boundaries that limit free paths to 1000 nm, at 300 K": {"pure": 569, "with_defects": 94.4}}, "below_which_half_of_the_heat_is_carried_by_relaxation_times_at_300_K": {"frequency_THz": {"pure": 5.4}, "free_path_nm": {"pure": 840}}, "mean_scattering_rates_of_phonons_at_300_K_per_ns": {"1.5 THz": {"by_the_defects": 0.16, "by_their_bonds_alone": 0.14, "in_the_pure_crystal": 3.5}, "2 THz": {"by_the_defects": 0.57, "by_their_bonds_alone": 0.46, "in_the_pure_crystal": 7.3}, "3 THz": {"by_the_defects": 3.9, "by_their_bonds_alone": 2.9, "in_the_pure_crystal": 6.9}, "4 THz": {"by_the_defects": 25, "by_their_bonds_alone": 20, "in_the_pure_crystal": 4.9}, "6 THz": {"by_the_defects": 99, "by_their_bonds_alone": 93, "in_the_pure_crystal": 4.0}, "8 THz": {"by_the_defects": 77, "by_their_bonds_alone": 75, "in_the_pure_crystal": 11}}}, "lowest_resonance": {"frequency_THz": 7.7}, "the_guest's_neighbours": [{"to": "4 B", "distance_Å": 2.18, "stretching_constant_eV_per_Å2": 6.0}, {"to": "6 As", "distance_Å": 2.49, "stretching_constant_eV_per_Å2": 5.2}], "principal_stiffnesses_against_moving_that_atom_alone_eV_per_Å2": {"Na": [15.4, 15.4, 15.4]}}}, "agreement": "At 300 K, 1e20 of these defects per cm³ lower the mean conductivity by 89% in r²SCAN, 89% in HSE06 and 87% in PBEsol. So the methods agree closely on the added resistivity, whose largest value is 1.07 times the smallest. The lowest resonance is at 7.9 THz in r²SCAN, 8.1 THz in HSE06 and 7.7 THz in PBEsol.", "structure": {"host": {"cell_in_Å": {"r²SCAN": {"a": 4.787}, "HSE06": {"a": 4.768}, "PBEsol": {"a": 4.778}}, "sites_in_r²SCAN": [["B", "4a", 0.0, 0.0, 0.0], ["As", "4c", 0.25, 0.25, 0.25]], "starting_structure": "a measured one from the Crystallography Open Database"}, "the_guest's_place_in_r²SCAN_as_fractions_of_the_cell": [0.25, 0.25, 0.75], "nearby_atoms_in_r²SCAN_in_Å_from_the_guest_with_x_along_a_and_y_in_the_plane_of_a_and_b": [["Na", 0.0, 0.0, 0.0], ["B", -1.27, -1.27, 1.27], ["B", 1.27, 1.27, 1.26], ["B", -1.26, 1.27, -1.27], ["B", 1.27, -1.26, -1.27], ["As", 0.0, 0.0, 2.5], ["As", -2.5, 0.0, 0.0], ["As", 0.0, 2.5, 0.0], ["As", 0.0, -2.5, 0.0], ["As", 2.5, 0.0, 0.0], ["As", 0.0, 0.0, -2.5]]}, "notes": {"on all the methods": ["These values are for this defect alone, spread at random, with no clusters or precipitates. The higher concentrations may be far more than the crystal can dissolve.", "A charged defect comes with free carriers or with other defects that balance its charge, and their own scattering is left out, as is any heat that carriers conduct. For a shallow dopant, the free carriers can scatter more than the dopant does.", "Spin–orbit coupling is left out.", "In r²SCAN, the added resistivity at 1e20 per cm³ changes by 3.6% without the finest mesh of wavevectors, by relaxation times.", "The pure crystal's own force constants and scattering rates were calculated once beforehand, in 80 core-hours, which the runs below leave out.", "VASP prints its BRMIX warning once in a charged cell's first, rough run, since that starts from neutral atoms' density. That one is harmless."]}, "run_times": ["r²SCAN relaxation in VASP, 2 runs (65 to 217 atoms): 382 to 818 s each on 32 vCPUs (AMD EPYC).", "r²SCAN relaxation in VASP (65 atoms): 116 s on 16 vCPUs (AMD EPYC).", "r²SCAN force constants in VASP (65 atoms): 443 s on 16 vCPUs (AMD EPYC).", "the change in the force constants, and the supercell's stability, 4 runs: 1 to 2 s each on 4 vCPUs (AMD EPYC, Intel Xeon).", "r²SCAN force constants in VASP, 2 runs (217 atoms): 664 to 1,567 s each on 32 vCPUs (AMD EPYC, Intel Xeon).", "the T-matrix, and the Boltzmann equation in phono3py, 3 runs: 257 to 348 s each on 16 vCPUs (AMD EPYC, Intel Xeon).", "the scattering's phase shifts, for any resonances, 3 runs: 72 to 93 s each on 16 vCPUs (AMD EPYC).", "HSE06 relaxation in VASP (65 atoms): 213 s on 16 vCPUs (AMD EPYC).", "HSE06 force constants in VASP (65 atoms): 977 s on 16 vCPUs (AMD EPYC).", "PBEsol relaxation in VASP (65 atoms): 37 s on 16 vCPUs (Intel Xeon).", "PBEsol force constants in VASP (65 atoms): 165 s on 16 vCPUs (AMD EPYC)."]}